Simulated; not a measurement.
{"formula": "RbHfF5", "space_group": "Cmce", "property": "point defect", "of": {"defect": "Ba on Rb's site"}, "method": {"name": "r²SCAN supercell at one k-point, searched from several starting structures in PBEsol, relaxed in VASP, given its energies by single points in our DFT code, corrected for its size, and set against HSE06's band edges", "program": "VASP 6.6.1 for the supercells' structures, with our DFT code for their energies, our DFT code for the band edges and the permittivity, and pydefect 0.10.1 for the correction", "known_error": "Twenty donors' levels were 0.15 eV from measured ones on average, but the seven deeper than 0.1 eV were 0.4 off and the worst 1.4; formation energies were 0.5 eV off for Schottky and Frenkel pairs, nearly all in halides, and a like calculation of neutral oxygen vacancies was 0.8 eV off. All those tests but the oxygen vacancies' had VASP's energies for the supercells, and not our DFT code's. The cells weren't relaxed again in our DFT code, which would usually change the energies only slightly. A capture's relaxation and emission peak are more sensitive to that."}, "notes": ["Charges from +1 to −1 were calculated, in a supercell of 84 atoms whose images lie 11.1 Å apart. There, at one mean-value k-point, away from Γ, VASP relaxed ten defect structures with PBEsol, and then, with r²SCAN, the best at each charge that the defect held. A relaxation stops, often at its first step in the second functional, once it is predicted to gain under 4 meV more in the first or 8 meV in the second, and that gain is counted. One that runs out of steps may have up to 50 meV left. The size correction (after Kumagai and Oba) uses a static permittivity of 6.3 to 9.2 by axis.", "The remaining notes are on the crystal's structure and ground state.", "The gap of a halide in r²SCAN is typically 25 to 35% too narrow, by our tests."], "caution": "Some of these results are doubtful; see the notes after them.", "structure": {"cell": {"a": 13.326, "b": 7.921, "c": 7.917}, "sites": [["Rb", "8d", 0.2033, 0, 0], ["Hf", "8f", 0, 0.1621, 0.3385], ["F", "8d", 0.4121, 0, 0], ["F", "8f", 0, 0.063, 0.7907], ["F", "8f", 0, 0.2096, 0.0643], ["F", "16g", 0.1443, 0.2142, 0.2895]], "relaxed_in": "r²SCAN", "starting_structure": "a measured one from the Crystallography Open Database"}, "values": {"host_band_gap_eV": 9.11, "stable_charges": [1, 0], "further_charges_may_be_stable": true, "transition_levels": [{"charges": "+1/0", "above_valence_band_eV": 7.31, "below_conduction_band_eV": 1.8, "kind": "electron localised at the defect"}], "formation_energy_with_fermi_level_at_valence_band_top_eV": {"+1": -6.3, "0": 1.01}, "formation_energy_with_fermi_level_in_mid_gap_eV": -1.75, "growth_for_these_energies": {"favours_the_defect": "most", "chemical_potentials_from_elements_at_0_K_eV": {"Ba": -2.75, "Rb": -1.36}, "in_equilibrium_with": ["elemental Hf", "solid Ba₂HfF₈ (structure by analogy)", "solid BaHfF₆ (structure by analogy)"]}, "unpaired_electrons": {"+1": 0, "0": 1}, "capture_of_a_carrier": {"charge_before": 0, "captures": "hole", "zero_phonon_line_eV": 7.31, "relaxation_energy_eV": 1.56, "mean_phonon_energy_meV": 55, "huang_rhys_factor": 28.1, "classical_barrier_to_nonradiative_capture_eV": 5.31, "emission_peak_if_radiative_eV": 5.75, "emission_width_at_300_K_eV": 0.78}}, "ground_state": {"method": "r²SCAN", "program": "our DFT code", "energy_above_hull_meV_per_atom": 0, "magnetic_order": "none"}, "notes_on_the_results": {"notes": ["Aligned by the mean electrostatic potential, HSE06's valence-band top lies 1.06 eV below r²SCAN's, and its conduction-band bottom 0.60 eV above r²SCAN's, whose gap is 7.46 eV with the supercell's settings. These values leave out spin–orbit coupling, which narrows the ground state's gap by 0.03 eV. Unless it is said below, a deep level stays put while those edges move, so its depth changes by that edge's shift.", "The formation energies and levels are from single points in our DFT code with r²SCAN, at the same k-point, on the structures that VASP relaxed: the perfect cell's and the defect's at charges of +1 and 0, and also as the trapped electron distorts it. The elements' energies are our DFT code's too, as the chemical potentials are. The structures, the spins, the orbitals that decide which states count and the relaxation that follows a capture are VASP's. So are r²SCAN's own gap and band edges above, and the energy by which the perfect crystal traps a carrier, which therefore compares only roughly with the energies here.", "At the level (+1/0) the electron is localised on a single Hf (one with 8 F neighbours). Its energy is taken from the orbital that it fills, in the distorted cell with that orbital empty, since r²SCAN would spread it out, and moves with the conduction-band bottom from r²SCAN to HSE06. It isn't known whether the defect can turn negative, since no starting structure put a second electron into the first one's distortion.", "At a charge of +1, it has 11 F at 2.69 to 3.23 Å, where Rb had 11 F at 2.78 to 3.22 Å. At a charge of 0 the defect has the localised electron. 84% of its orbital is on one Hf. The Hf's 8 bonds to F, of 1.98 to 2.24 Å, lengthen by between 0.02 and 0.14 Å.", "At a charge of 0 the defect can capture a hole from the valence-band top, which frees 7.31 eV. The atoms then move, by 5.1 amu^½ Å in mass-weighted distance, and give 1.56 eV to phonons, so the emission peaks at 5.75 eV. Of that relaxation, 0.49 eV is the correction for the cell's size, mostly for the ions' polarisation beyond it. The motion and its forces are only those within the cell. By the forces that set off that motion, the phonons' mean energy is 55 meV, and so the Huang–Rhys factor is 28. That makes the band 0.69 eV wide at half its height in the cold, and 0.78 eV at 300 K. The two states' parabolas cross 5.3 eV up, which is the classical barrier to capture without light. Any error in HSE06's gap passes into these energies. Stiff modes rule the phonons' mean energy, so the Huang–Rhys factor is a lower bound. The hole is taken from its band's edge, though by this method it first traps itself in this crystal, by 2.23 eV, which would lower the zero-phonon line by as much. In our tests in GaN, this method's emission peaks were 0.15 to 0.9 eV too low.", "At a charge of −1 the extra electrons spread widely from each of the search's usual starting structures that settled in PBEsol, whose conduction band lies too low. So four distorted starting structures were relaxed again at a k-point where that band lies 0.09 eV higher. None gave a settled structure with those electrons localised in the gap. A DX centre isn't ruled out.", "By this method an electron also traps itself in the perfect crystal, by 1.10 eV, so no more than the rest of its depth binds it to the defect.", "F₂ is taken as no richer than at 1000 K and 1 bar, and all else is at 0 K. With the Fermi level less than 6.30 eV above the valence-band top its energy is below zero, so it would form until it had pushed the Fermi level back.", "Only the nearest neighbours are listed, so longer bonds may be left out. HSE06 often makes so wide a gap too narrow, by a few tenths of an eV or, in the widest, by over 2 eV, so levels may lie further from one edge or both than is given, and one just inside the true gap may be missed. The edges' error also passes into the formation energies of charged states, and of those with a shallow or localised carrier.", "The remaining notes are on the crystal's structure and ground state.", "The crystal's relaxation began in space group P2_1/c with 28 atoms in the primitive cell, and ended within 0.03 Å of the higher symmetry of space group Cmce."]}, "run_times": {"this_property": ["Our DFT code, r²SCAN single point (28 atoms, 3×3×3 k-mesh): 22 s on 4 vCPUs (Intel Xeon).", "Our DFT code, r²SCAN single point (28 atoms, 90 k-points): 8 s on 16 vCPUs (AMD EPYC).", "Our DFT code, HSE06 single point with band energies (28 atoms, 20 k-points, bands at 3 k-points): 3.7 min on 16 vCPUs (AMD EPYC).", "Our DFT code, r²SCAN single point with band energies (28 atoms, 48 k-points, bands at 4 k-points): 14 s on 16 vCPUs (Intel Xeon).", "Our DFT code, r²SCAN DFPT Γ-point phonons, permittivity and Born charges with their ground state (28 atoms, 3×3×3 k-mesh, further k-points of its own for the field's response): 77 s on 16 vCPUs (AMD EPYC).", "pydefect, finite-size charge corrections, 17 runs: 2 to 3 s each on 4 vCPUs (AMD EPYC), summing to 43 s.", "Our DFT code, r²SCAN single point, 4 runs (84 atoms, 1 k-point): from 30 s to 72 s (spin-polarised) on 4 vCPUs (Intel Xeon), summing to 3.3 min.", "Our DFT code, r²SCAN single point with band energies (28 atoms, 48 k-points, bands at 13 k-points): 38 s on 4 vCPUs (Intel Xeon).", "Its runs, timed or not, include those on the perfect crystal, and any on an element, but not those behind its hull of competing phases."]}}